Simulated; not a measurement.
{"formula": "Rb2PtAuO4", "space_group": "Amm2", "property": "altermagnetism and spin splitting", "method": {"name": "r²SCAN", "program": "dft", "known_error": "Its classing of a given order agreed with a second analysis for all 137 antiferromagnets in our tests, so it is as sure as the calculated order and structure."}, "notes": ["These values belong to the calculated collinear order, which may well not be the real one, and another order would have others.", "The values leave out spin–orbit coupling.", "The remaining notes are on the crystal's structure and ground state.", "The magnetic orders were compared without spin–orbit coupling, which is strong on Pt, and can change which is lowest.", "r²SCAN can choose the wrong magnetic order, or give one to a crystal that really has none."], "caution": "The crystal's structure or ground state is in some doubt; see the notes after the results.", "values": {"is_altermagnet": false, "largest_spin_moment_within_a_sphere_μB": 0.34}, "structure": {"cell": {"a": 6.051, "b": 4.756, "c": 12.113}, "sites": [["Rb", "2a", 0, 0, 0], ["Rb", "2b", 0.5, 0, 0.3953], ["Pt", "2a", 0, 0, 0.7002], ["Au", "2b", 0.5, 0, 0.6951], ["O", "4c", 0.2447, 0, 0.5906], ["O", "4c", 0.2543, 0, 0.8046]], "relaxed_in": "r²SCAN", "starting_structure": "a calculated one from the Open Quantum Materials Database"}, "ground_state": {"method": "r²SCAN", "program": "dft", "energy_above_hull_meV_per_atom": 59, "magnetic_order": "antiferromagnetic", "kind_of_order_is_decided_in_this_method": false}, "notes_on_the_results": {"notes": ["In the calculated order, spins are parallel out to 4.76 Å, and opposed in half of the Pt–Pt pairs at 6.05 Å and in none at 6.51 Å. The real crystal's pattern can be another.", "It isn't an altermagnet, since a translation takes one spin's atoms to the other's, which makes the two spins' bands the same at every k-point. None of the orders that were searched is one.", "The remaining notes are on the crystal's structure and ground state.", "The magnetic order is undecided, since the lowest states are too close to rank with confidence.", "The pattern of the opposed spins is in doubt, since the order that was lowest in rougher runs seems to lack a change of structure by which the ground state gained. The gap depends on the order: in r²SCAN and on the same k-points, another state, with a net moment of 1.0 μB per formula unit, has a gap that is 0.11 eV narrower.", "In its magnetic order, a distortion shifts atoms by up to 0.07 Å, which is averaged out in the structure that is given.", "The ground state's band edges weren't searched for again with spin–orbit coupling, so its gap with that may be too wide.", "Without a U, the gap in r²SCAN of a compound with moments on an open d shell can be several times too narrow."]}}